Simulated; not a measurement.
{"series": "Core levels of the products of the adsorption of the compounds MH4 on bare β-Si₃N₄(0001)", "what_changes": "the central atom M", "about": "These values are gathered from the members' own records, and the series may have further members that aren't given here. A pair of members is compared in the methods that have both. The methods disagree on it if two put it in opposite orders, each by more than any stated margin, and it's otherwise too close to tell if one is within that margin. Signs are counted likewise. A percentage is null where the mean size is within the margin. Agreement between methods doesn't show that they're right.", "quantities": [{"quantity": "shift of the named atom's line from the free molecule's, in eV", "methods_and_checks": ["Plane-wave PAW DFT in VASP 6.6.1, as the difference of total energies with and without a core hole, corrected on a surface for the hole's periodic images. Each functional takes the same structure, which r²SCAN+rVV10 in our DFT code relaxed, mostly from a learned potential's proposal. Each element's binding energies are tied to one measured line, so the functionals' agreement on their size shows little, and it's their changes between members that test them. The runs have a frozen core, and on our test molecules r²SCAN's 2p shifts of Al, Si, P and S were on average 6 to 7% larger than all-electron PySCF's, by up to 0.6 eV, and some metals' were off by as large a share or more. A small shift whose initial- and final-state parts nearly cancel can be off by a larger one. A member with unlike atoms of an element gives the sort that its note names. Unless the quantity names an element, that atom can be of another element from one member to the next, as the one that binds comes first. Outside metals each face has its own zero, its vacuum level, so a change of binding energy between faces includes that of their potentials, and spectra wouldn't show it as it stands. Members can differ in their site and coverage, and their own records have the known errors."], "members": [{"member": "CH4", "note": "1s of C in CH3, bonded to 3 H, and to Si of the surface; counted from free CH4's C bonded to 4 H; its sort is unchecked against measurements", "r²SCAN": -1.76, "HSE06": -1.76, "PBEsol": -1.67}, {"member": "SiH4", "note": "2p3/2 of Si in SiH3, bonded to 3 H, and to N of the surface; counted from free SiH4's Si bonded to 4 H; its sort is unchecked against measurements", "r²SCAN": 0.39, "HSE06": 0.51, "PBEsol": 0.26}, {"member": "GeH4", "note": "3d5/2 of Ge in GeH3, bonded to 3 H, and to N of the surface; counted from free GeH4's Ge bonded to 4 H; its sort is unchecked against measurements", "r²SCAN": 0.42, "HSE06": 0.56, "PBEsol": 0.31}], "agreement": {"margin": 0.1, "all methods": {"on_each_member's_sign": {"agree": 3, "disagree": 0}, "on_each_pair's_order": {"agree": 2, "disagree": 0, "too_close_to_tell": 1}}, "HSE06 against r²SCAN": {"on_each_member's_sign": {"agree": 3, "disagree": 0}, "on_each_pair's_order": {"agree": 2, "disagree": 0, "too_close_to_tell": 1}, "mean_difference": 0.0867, "mean_absolute_difference_as_percent_of_the_mean_size": 10.1, "mean_absolute_difference_in_changes_between_members_as_percent_of_their_mean_size": 6.4}, "PBEsol against r²SCAN": {"on_each_member's_sign": {"agree": 3, "disagree": 0}, "on_each_pair's_order": {"agree": 2, "disagree": 0, "too_close_to_tell": 1}, "mean_difference": -0.05, "mean_absolute_difference_as_percent_of_the_mean_size": 12.8, "mean_absolute_difference_in_changes_between_members_as_percent_of_their_mean_size": 10.1}}}, {"quantity": "shift from the substrate's own line, of a surface atom that the species has changed, in eV", "methods_and_checks": ["Plane-wave PAW DFT in VASP 6.6.1, as the difference of total energies with and without a core hole, corrected on a surface for the hole's periodic images. Each functional takes the same structure, which r²SCAN+rVV10 in our DFT code relaxed, mostly from a learned potential's proposal. Each element's binding energies are tied to one measured line, so the functionals' agreement on their size shows little, and it's their changes between members that test them. The runs have a frozen core, and on our test molecules r²SCAN's 2p shifts of Al, Si, P and S were on average 6 to 7% larger than all-electron PySCF's, by up to 0.6 eV, and some metals' were off by as large a share or more. A small shift whose initial- and final-state parts nearly cancel can be off by a larger one. A member with unlike atoms of an element gives the sort that its note names. Unless the quantity names an element, that atom can be of another element from one member to the next, as the one that binds comes first. Outside metals each face has its own zero, its vacuum level, so a change of binding energy between faces includes that of their potentials, and spectra wouldn't show it as it stands. Members can differ in their site and coverage, and their own records have the known errors."], "members": [{"member": "CH4", "note": "2p3/2 of surface Si bonded to 3 N, and to C of the species; its sort is unchecked against measurements", "r²SCAN": -0.89, "HSE06": -0.89, "PBEsol": -0.81}, {"member": "SiH4", "note": "1s of surface N bonded to 2 Si, and to Si of the species; its sort is unchecked against measurements", "r²SCAN": 0.97, "HSE06": 0.96, "PBEsol": 0.92}, {"member": "GeH4", "note": "1s of surface N bonded to 2 Si, and to Ge of the species; its sort is unchecked against measurements", "r²SCAN": 0.84, "HSE06": 0.86, "PBEsol": 0.8}], "agreement": {"margin": 0.1, "all methods": {"on_each_member's_sign": {"agree": 3, "disagree": 0}, "on_each_pair's_order": {"agree": 2, "disagree": 0, "too_close_to_tell": 1}}, "HSE06 against r²SCAN": {"on_each_member's_sign": {"agree": 3, "disagree": 0}, "on_each_pair's_order": {"agree": 2, "disagree": 0, "too_close_to_tell": 1}, "mean_difference": 0.00333, "mean_absolute_difference_as_percent_of_the_mean_size": 1.1, "mean_absolute_difference_in_changes_between_members_as_percent_of_their_mean_size": 1.6}, "PBEsol against r²SCAN": {"on_each_member's_sign": {"agree": 3, "disagree": 0}, "on_each_pair's_order": {"agree": 3, "disagree": 0}, "mean_difference": -0.00333, "mean_absolute_difference_as_percent_of_the_mean_size": 6.3, "mean_absolute_difference_in_changes_between_members_as_percent_of_their_mean_size": 7.0}}}]}